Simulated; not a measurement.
{"formula": "RbAuF6", "space_group": "R-3", "property": "spin–orbit splittings at the band edges", "method": {"name": "r²SCAN with spin–orbit coupling", "program": "dft", "known_error": "In our tests on 11 semiconductors with no atom heavier than tellurium, r²SCAN's split-off energies were typically 5% under the measured ones (in Carrier and Wei, arXiv:cond-mat/0403409), while its gaps are usually too narrow, and its spin splittings have had only one test against measurement (Sakano et al., arXiv:1205.3005)."}, "notes": ["The bands, and so the gap, were made self-consistent with spin–orbit coupling, with no atom moved.", "The crystal has an inversion, which with time reversal keeps every level twofold, so no band's spins are split.", "Coordinates of k are in the reciprocal axes of the conventional cell.", "The remaining notes are on the crystal's structure and ground state.", "In our tests on compounds of Rh, Ir, Pd, Pt or Au with oxygen or a halogen, the gap in r²SCAN was typically 30 to 50% narrower than HSE06's, which may itself be too wide."], "caution": "Some of these results are doubtful; see the notes after them.", "values": {"r²SCAN_gap_without_the_coupling_eV": 2.87, "r²SCAN_gap_with_the_coupling_eV": 2.82, "valence_top_at": "zone-boundary point k = (0, 1, 0.5)", "conduction_bottom_at": "near k = (0.42, 0.57, 0.16)", "valence_spin_splitting_meV": 0, "valence_spin_splitting_coefficient_α_eV_Å": 0, "conduction_spin_splitting_meV": 0, "conduction_spin_splitting_coefficient_α_eV_Å": 0}, "structure": {"cell": {"a": 7.623, "c": 7.556}, "sites": [["Rb", "3a", 0, 0, 0], ["Au", "3b", 0, 0, 0.5], ["F", "18f", 0.0558, 0.2234, 0.6505]], "relaxed_in": "r²SCAN", "starting_structure": "a calculated one from the Materials Cloud three-dimensional crystals database, as copied in the data set Massive Atomic Diversity"}, "ground_state": {"method": "r²SCAN", "program": "dft", "energy_above_hull_meV_per_atom": 0, "magnetic_order": "none"}, "notes_on_the_results": {"notes": ["Without the coupling, the valence edge at the zone-boundary point k = (0.5, 0.5, 0) has three levels within 504 meV. With it, the second pair of levels there lies 473 meV lower than the first, and the third 752 meV lower. The closest fit to one threefold level has a split-off energy of 462 meV, with the reverse of the coupling's sign in p orbitals. That doesn't count as a value, since levels so far apart may be unrelated, and fit by chance.", "Without the coupling, the conduction edge isn't a threefold level that lies clear of the other bands, so it gets no split-off energy."]}, "run_times": {"this_property": ["r²SCAN+SOC single point with band energies (8 atoms, 81 k-points, with a search for the band edges over many further k-points): 10 s on 16 vCPUs (AMD EPYC)."]}}